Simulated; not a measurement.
{"material": "amorphous Zr₀.₇Ta₀.₃O₂.₁₅ on GaN", "family": "amorphous insulators on GaN and silicon carbide", "design": {"channel": "GaN", "host": "Zr", "guest": "Ta", "share": 0.3, "nitrogen": 0}, "what": "one periodic stack of amorphous Zr₀.₇Ta₀.₃O₂.₁₅ and GaN(0001), with two interfaces", "formula": "Ga120Ta10Zr23H18N120O80", "method": "Quenched from the melt with the learned potential PET-MAD, and partly relaxed in r²SCAN with the channel's inner planes held. The barriers use this stack's line-up, HSE06 edges for the channel, and dielectric-dependent PBE0 edges for the vibrating glass. The channel is two mirrored halves, whose backs are capped with hydrogen and face each other across a gap.", "check_against_measurements": {"summary": "Barriers for holes were compared with 18 photoemission values from three groups, mostly of simple oxides on GaN. A change of insulator within one group's values was 0.63 eV off, against 1.03 eV for predicting no change, but among the metal oxides alone it was hardly better than predicting no change. Barriers for electrons failed the same check (1.6 eV off, no better than no change), and oxynitrides, the interface's own dipole and the other properties are unchecked.", "properties": {"barrier for holes": {"bar": "missed, with an error in a change of 0.63 eV, where 0.5 was allowed and predicting no change gives 1.03", "least_change_taken_as_resolved": "0.65 eV"}}, "failed": {"barrier for electrons": "an error in a change of 1.63 eV, against a bar of 0.50 and 1.60 for predicting no change"}}, "known_limit": "Against 12 measured cases on GaN and SiC, ten of this method's conduction edges were within about 0.8 eV, as often high as low. MgO's was about 3 eV too low, and that of an oxide of Al and Ti 1.5 eV too high. So a change in the barrier for electrons between insulators was no better than predicting none.", "caveats": ["By our own rule, a cell is partly crystallised if its cations' strongest Bragg peak is over half a perfect crystal's. Glassy ones have 0.15 to 0.4 of it, and some lie between.", "The hybrid's gaps of these glasses can miss those of real films by about 2 eV either way. Silica's is 9.9 eV against a measured 8.9 (Afanas'ev and Stesmans, 2000), and MgO's barriers on GaN are 2.3 eV for holes and 0.1 for electrons, against a measured 1.2 and 2.8 (Supardan and colleagues, 2019)."], "against_photoemission": "This very pair wasn't compared. In the check's ZrO₂ on GaN, the insulator's conduction edge over the channel's valence edge is 0.32 eV below one group's measured value, and the barrier for holes is 0.75 eV above one group's measured value. This design may miss by another amount.", "quench_ps": 13.8, "partly_crystallised": false, "strongest_bragg_peak_of_the_cations": 0.374, "barriers_ev": {"electrons": 1.242, "holes": 1.221}, "r2scan_gap_at_one_k_point_ev": 2.431, "largest_force_left_ev_angstrom": 0.05, "structure_from_learned_potential": {"lattice_angstrom": [[9.567, 5.524, 0.0], [-9.567, 5.524, 0.0], [0.0, 0.0, 44.339]], "sites_fractional": [["Ga", 0.0015, 0.4972, 0.6329], ["Ga", 0.1658, 0.8283, 0.6332], ["Ga", 0.0029, 0.9947, 0.632], ["Ga", 0.1684, 0.3318, 0.633], ["Ga", 0.334, 0.6638, 0.6312], ["Ga", 0.3293, 0.1617, 0.6337], ["Ga", 0.5007, 0.4985, 0.6336], ["Ga", 0.6708, 0.8341, 0.6321], ["Ga", 0.4953, 0.9938, 0.6312], ["Ga", 0.6687, 0.3348, 0.634], ["Ga", 0.8331, 0.6651, 0.6329], ["Ga", 0.8341, 0.1658, 0.6327], ["N", 0.1658, 0.6636, 0.6179], ["N", 0.3306, 0.9974, 0.6184], ["N", 0.1661, 0.1635, 0.6181], ["N", 0.336, 0.4983, 0.6181], ["N", 0.5028, 0.8308, 0.6174], ["N", 0.4988, 0.3293, 0.6196], ["N", 0.6659, 0.6649, 0.6186], ["N", 0.8379, 0.0012, 0.6182], ["N", 0.6645, 0.1653, 0.6191], ["N", 0.8343, 0.4994, 0.6185], ["N", 0.0, 0.8264, 0.6176], ["N", 0.0013, 0.3301, 0.6183], ["Ga", 0.1661, 0.6663, 0.5742], ["Ga", 0.3325, 0.9997, 0.5744], ["Ga", 0.1667, 0.1663, 0.5744], ["Ga", 0.334, 0.4997, 0.5743], ["Ga", 0.5006, 0.8328, 0.5738], ["Ga", 0.4998, 0.3325, 0.575], ["Ga", 0.6664, 0.6662, 0.5744], ["Ga", 0.8344, 0.0006, 0.5743], ["Ga", 0.6665, 0.167, 0.5746], ["Ga", 0.8336, 0.5001, 0.5746], ["Ga", 0.0, 0.8319, 0.5741], ["Ga", 0.0005, 0.3329, 0.5744], ["N", 0.0, 0.5, 0.5598], ["N", 0.1667, 0.8333, 0.5598], ["N", 0.0, 0.0, 0.5598], ["N", 0.1667, 0.3333, 0.5598], ["N", 0.3333, 0.6667, 0.5598], ["N", 0.3333, 0.1667, 0.5598], ["N", 0.5, 0.5, 0.5598], ["N", 0.6667, 0.8333, 0.5598], ["N", 0.5, 0.0, 0.5598], ["N", 0.6667, 0.3333, 0.5598], ["N", 0.8333, 0.6667, 0.5598], ["N", 0.8333, 0.1667, 0.5598], ["Ga", 0.0, 0.5, 0.5156], ["Ga", 0.1667, 0.8333, 0.5156], ["Ga", 0.0, 0.0, 0.5156], ["Ga", 0.1667, 0.3333, 0.5156], ["Ga", 0.3333, 0.6667, 0.5156], ["Ga", 0.3333, 0.1667, 0.5156], ["Ga", 0.5, 0.5, 0.5156], ["Ga", 0.6667, 0.8333, 0.5156], ["Ga", 0.5, 0.0, 0.5156], ["Ga", 0.6667, 0.3333, 0.5156], ["Ga", 0.8333, 0.6667, 0.5156], ["Ga", 0.8333, 0.1667, 0.5156], ["N", 0.1667, 0.6667, 0.5012], ["N", 0.3333, 1.0, 0.5012], ["N", 0.1667, 0.1667, 0.5012], ["N", 0.3333, 0.5, 0.5012], ["N", 0.5, 0.8333, 0.5012], ["N", 0.5, 0.3333, 0.5012], ["N", 0.6667, 0.6667, 0.5012], ["N", 0.8333, 1.0, 0.5012], ["N", 0.6667, 0.1667, 0.5012], ["N", 0.8333, 0.5, 0.5012], ["N", 0.0, 0.8333, 0.5012], ["N", 1.0, 0.3333, 0.5012], ["Ga", 0.1667, 0.6667, 0.4571], ["Ga", 0.3333, 1.0, 0.4571], ["Ga", 0.1667, 0.1667, 0.4571], ["Ga", 0.3333, 0.5, 0.4571], ["Ga", 0.5, 0.8333, 0.4571], ["Ga", 0.5, 0.3333, 0.4571], ["Ga", 0.6667, 0.6667, 0.4571], ["Ga", 0.8333, 1.0, 0.4571], ["Ga", 0.6667, 0.1667, 0.4571], ["Ga", 0.8333, 0.5, 0.4571], ["Ga", 0.0, 0.8333, 0.4571], ["Ga", 1.0, 0.3333, 0.4571], ["N", 0.0, 0.5, 0.4426], ["N", 0.1667, 0.8333, 0.4426], ["N", 0.0, 0.0, 0.4426], ["N", 0.1667, 0.3333, 0.4426], ["N", 0.3333, 0.6667, 0.4426], ["N", 0.3333, 0.1667, 0.4426], ["N", 0.5, 0.5, 0.4426], ["N", 0.6667, 0.8333, 0.4426], ["N", 0.5, 0.0, 0.4426], ["N", 0.6667, 0.3333, 0.4426], ["N", 0.8333, 0.6667, 0.4426], ["N", 0.8333, 0.1667, 0.4426], ["Ga", 0.0, 0.5, 0.3985], ["Ga", 0.1667, 0.8333, 0.3985], ["Ga", 0.0, 0.0, 0.3985], ["Ga", 0.1667, 0.3333, 0.3985], ["Ga", 0.3333, 0.6667, 0.3985], ["Ga", 0.3333, 0.1667, 0.3985], ["Ga", 0.5, 0.5, 0.3985], ["Ga", 0.6667, 0.8333, 0.3985], ["Ga", 0.5, 0.0, 0.3985], ["Ga", 0.6667, 0.3333, 0.3985], ["Ga", 0.8333, 0.6667, 0.3985], ["Ga", 0.8333, 0.1667, 0.3985], ["N", 0.1667, 0.6667, 0.3841], ["N", 0.3333, 1.0, 0.3841], ["N", 0.1667, 0.1667, 0.3841], ["N", 0.3333, 0.5, 0.3841], ["N", 0.5, 0.8333, 0.3841], ["N", 0.5, 0.3333, 0.3841], ["N", 0.6667, 0.6667, 0.3841], ["N", 0.8333, 1.0, 0.3841], ["N", 0.6667, 0.1667, 0.3841], ["N", 0.8333, 0.5, 0.3841], ["N", 0.0, 0.8333, 0.3841], ["N", 1.0, 0.3333, 0.3841], ["H", 0.3333, 1.0, 0.3611], ["H", 0.1667, 0.1667, 0.3611], ["H", 0.3333, 0.5, 0.3611], ["H", 0.5, 0.8333, 0.3611], ["H", 0.6667, 0.6667, 0.3611], ["H", 0.6667, 0.1667, 0.3611], ["H", 0.8333, 0.5, 0.3611], ["H", 0.0, 0.8333, 0.3611], ["H", 1.0, 0.3333, 0.3611], ["Ga", 0.9987, 0.5012, 0.0], ["Ga", 0.1648, 0.8362, 0.9987], ["Ga", 0.9982, 0.0015, 0.0018], ["Ga", 0.1669, 0.3391, 0.0019], ["Ga", 0.3379, 0.6711, 0.0016], ["Ga", 0.3283, 0.1615, 0.9993], ["Ga", 0.4991, 0.4994, 0.0013], ["Ga", 0.6678, 0.8414, 0.9981], ["Ga", 0.4969, 0.0005, 0.9996], ["Ga", 0.6677, 0.3349, 0.9986], ["Ga", 0.8308, 0.6694, 0.0003], ["Ga", 0.8319, 0.1721, 1.0], ["N", 0.1664, 0.6687, 0.0135], ["N", 0.3313, 0.9999, 0.0146], ["N", 0.1663, 0.1702, 0.0147], ["N", 0.3357, 0.5032, 0.0156], ["N", 0.5021, 0.8377, 0.015], ["N", 0.4986, 0.3297, 0.0138], ["N", 0.6641, 0.6714, 0.0138], ["N", 0.8324, 0.0056, 0.0145], ["N", 0.6642, 0.1686, 0.0137], ["N", 0.8326, 0.5021, 0.014], ["N", 0.9966, 0.8329, 0.0149], ["N", 0.9989, 0.3357, 0.015], ["Ga", 0.1666, 0.6673, 0.058], ["Ga", 0.3331, 0.9999, 0.0583], ["Ga", 0.1671, 0.1671, 0.0586], ["Ga", 0.334, 0.5005, 0.0592], ["Ga", 0.501, 0.8343, 0.0585], ["Ga", 0.4999, 0.3321, 0.0581], ["Ga", 0.6665, 0.6681, 0.0582], ["Ga", 0.8327, 0.0005, 0.0584], ["Ga", 0.6661, 0.1668, 0.0581], ["Ga", 0.8332, 0.5001, 0.0582], ["Ga", 0.9997, 0.8329, 0.0586], ["Ga", 0.9996, 0.3334, 0.0588], ["N", 0.0, 0.5, 0.073], ["N", 0.1667, 0.8333, 0.073], ["N", 0.0, 0.0, 0.073], ["N", 0.1667, 0.3333, 0.073], ["N", 0.3333, 0.6667, 0.073], ["N", 0.3333, 0.1667, 0.073], ["N", 0.5, 0.5, 0.073], ["N", 0.6667, 0.8333, 0.073], ["N", 0.5, 0.0, 0.073], ["N", 0.6667, 0.3333, 0.073], ["N", 0.8333, 0.6667, 0.073], ["N", 0.8333, 0.1667, 0.073], ["Ga", 0.0, 0.5, 0.1171], ["Ga", 0.1667, 0.8333, 0.1171], ["Ga", 0.0, 0.0, 0.1171], ["Ga", 0.1667, 0.3333, 0.1171], ["Ga", 0.3333, 0.6667, 0.1171], ["Ga", 0.3333, 0.1667, 0.1171], ["Ga", 0.5, 0.5, 0.1171], ["Ga", 0.6667, 0.8333, 0.1171], ["Ga", 0.5, 0.0, 0.1171], ["Ga", 0.6667, 0.3333, 0.1171], ["Ga", 0.8333, 0.6667, 0.1171], ["Ga", 0.8333, 0.1667, 0.1171], ["N", 0.1667, 0.6667, 0.1316], ["N", 0.3333, 1.0, 0.1316], ["N", 0.1667, 0.1667, 0.1316], ["N", 0.3333, 0.5, 0.1316], ["N", 0.5, 0.8333, 0.1316], ["N", 0.5, 0.3333, 0.1316], ["N", 0.6667, 0.6667, 0.1316], ["N", 0.8333, 1.0, 0.1316], ["N", 0.6667, 0.1667, 0.1316], ["N", 0.8333, 0.5, 0.1316], ["N", 0.0, 0.8333, 0.1316], ["N", 1.0, 0.3333, 0.1316], ["Ga", 0.1667, 0.6667, 0.1757], ["Ga", 0.3333, 1.0, 0.1757], ["Ga", 0.1667, 0.1667, 0.1757], ["Ga", 0.3333, 0.5, 0.1757], ["Ga", 0.5, 0.8333, 0.1757], ["Ga", 0.5, 0.3333, 0.1757], ["Ga", 0.6667, 0.6667, 0.1757], ["Ga", 0.8333, 1.0, 0.1757], ["Ga", 0.6667, 0.1667, 0.1757], ["Ga", 0.8333, 0.5, 0.1757], ["Ga", 0.0, 0.8333, 0.1757], ["Ga", 1.0, 0.3333, 0.1757], ["N", 0.0, 0.5, 0.1902], ["N", 0.1667, 0.8333, 0.1902], ["N", 0.0, 0.0, 0.1902], ["N", 0.1667, 0.3333, 0.1902], ["N", 0.3333, 0.6667, 0.1902], ["N", 0.3333, 0.1667, 0.1902], ["N", 0.5, 0.5, 0.1902], ["N", 0.6667, 0.8333, 0.1902], ["N", 0.5, 0.0, 0.1902], ["N", 0.6667, 0.3333, 0.1902], ["N", 0.8333, 0.6667, 0.1902], ["N", 0.8333, 0.1667, 0.1902], ["Ga", 0.0, 0.5, 0.2343], ["Ga", 0.1667, 0.8333, 0.2343], ["Ga", 0.0, 0.0, 0.2343], ["Ga", 0.1667, 0.3333, 0.2343], ["Ga", 0.3333, 0.6667, 0.2343], ["Ga", 0.3333, 0.1667, 0.2343], ["Ga", 0.5, 0.5, 0.2343], ["Ga", 0.6667, 0.8333, 0.2343], ["Ga", 0.5, 0.0, 0.2343], ["Ga", 0.6667, 0.3333, 0.2343], ["Ga", 0.8333, 0.6667, 0.2343], ["Ga", 0.8333, 0.1667, 0.2343], ["N", 0.1667, 0.6667, 0.2487], ["N", 0.3333, 1.0, 0.2487], ["N", 0.1667, 0.1667, 0.2487], ["N", 0.3333, 0.5, 0.2487], ["N", 0.5, 0.8333, 0.2487], ["N", 0.5, 0.3333, 0.2487], ["N", 0.6667, 0.6667, 0.2487], ["N", 0.8333, 1.0, 0.2487], ["N", 0.6667, 0.1667, 0.2487], ["N", 0.8333, 0.5, 0.2487], ["N", 0.0, 0.8333, 0.2487], ["N", 1.0, 0.3333, 0.2487], ["H", 0.3333, 1.0, 0.2717], ["H", 0.1667, 0.1667, 0.2717], ["H", 0.3333, 0.5, 0.2717], ["H", 0.5, 0.8333, 0.2717], ["H", 0.6667, 0.6667, 0.2717], ["H", 0.6667, 0.1667, 0.2717], ["H", 0.8333, 0.5, 0.2717], ["H", 0.0, 0.8333, 0.2717], ["H", 1.0, 0.3333, 0.2717], ["Zr", 0.3493, 0.8646, 0.7958], ["O", 0.3074, 0.1492, 0.6762], ["O", 0.9303, 0.2306, 0.905], ["O", 0.5286, 0.3608, 0.7239], ["O", 0.1493, 0.8559, 0.9589], ["Ta", 0.6807, 0.5106, 0.7031], ["Zr", 0.5907, 0.1055, 0.8684], ["O", 0.9072, 0.9123, 0.906], ["O", 0.3138, 0.4533, 0.8471], ["O", 0.2045, 0.4073, 0.7913], ["O", 0.354, 0.6791, 0.9597], ["O", 0.8651, 0.6793, 0.7854], ["Zr", 0.3286, 0.7732, 0.8641], ["O", 0.7897, 0.4842, 0.9065], ["O", 0.3269, 0.6848, 0.8229], ["O", 0.2991, 0.917, 0.8373], ["Zr", 0.264, 0.2573, 0.7755], ["O", 0.3737, 0.6351, 0.7663], ["O", 0.7864, 0.6432, 0.9591], ["O", 0.7477, 0.9403, 0.7295], ["O", 0.5351, 0.9277, 0.8371], ["O", 0.7998, 0.9166, 0.7839], ["O", 0.6953, 0.3701, 0.6758], ["O", 0.2934, 0.7048, 0.9076], ["O", 0.6067, 0.297, 0.7782], ["Zr", 0.1705, 0.9836, 0.706], ["O", 0.6555, 0.1576, 0.7225], ["O", 0.4526, 0.9438, 0.8923], ["O", 0.1941, 0.3815, 0.9605], ["O", 0.4791, 0.8151, 0.7213], ["O", 0.6434, 0.6262, 0.9054], ["Ta", 0.8471, 0.341, 0.9262], ["Zr", 0.8812, 0.8136, 0.816], ["Zr", 0.3362, 0.3268, 0.6997], ["O", 0.1634, 0.6345, 0.7263], ["Zr", 0.5513, 0.3409, 0.8169], ["O", 0.6833, 0.6686, 0.7268], ["Zr", 0.494, 0.8589, 0.9316], ["O", 0.4525, 0.4321, 0.7912], ["O", 0.0295, 0.7605, 0.9076], ["Ta", 0.953, 0.6271, 0.8803], ["O", 0.4752, 0.9532, 0.6722], ["Ta", 0.3869, 0.5584, 0.8072], ["O", 0.6901, 0.9491, 0.9031], ["O", 0.9853, 0.4663, 0.7799], ["Ta", 0.6595, 0.5023, 0.9352], ["O", 0.4949, 0.4617, 0.9598], ["O", 0.291, 0.1449, 0.9577], ["Ta", 0.4606, 0.51, 0.8773], ["Ta", 0.3039, 0.7806, 0.7007], ["Ta", 0.7, 0.9874, 0.8126], ["O", 0.9827, 0.9973, 0.9606], ["Zr", 0.8681, 0.0483, 0.9319], ["O", 0.3319, 0.955, 0.7216], ["Zr", 0.2952, 0.302, 0.9353], ["O", 0.1099, 0.6658, 0.8582], ["O", 0.854, 0.7069, 0.8571], ["O", 0.0026, 0.7993, 0.7248], ["O", 0.1847, 0.8305, 0.6754], ["O", 0.6746, 0.8819, 0.9571], ["Ta", 0.884, 0.3374, 0.8127], ["O", 0.076, 0.9337, 0.8256], ["Zr", 0.8527, 0.3393, 0.7016], ["O", 0.1643, 0.759, 0.7778], ["Zr", 0.158, 0.4756, 0.7523], ["O", 0.757, 0.1519, 0.8392], ["Zr", 0.1837, 0.5394, 0.9339], ["O", 0.7704, 0.3996, 0.829], ["O", 0.5113, 0.4812, 0.6759], ["O", 0.6886, 0.2182, 0.9043], ["O", 0.804, 0.1628, 0.6745], ["O", 0.5014, 0.7011, 0.8744], ["Zr", 0.6382, 0.9915, 0.6975], ["O", 0.2608, 0.3797, 0.7364], ["O", 0.9998, 0.4847, 0.958], ["O", 0.8369, 0.1967, 0.9577], ["O", 0.1425, 0.1667, 0.8554], ["O", 0.5706, 0.4979, 0.8476], ["O", 0.8039, 0.6648, 0.6749], ["O", 0.0108, 0.95, 0.6718], ["O", 0.329, 0.196, 0.8134], ["O", 0.6953, 0.3585, 0.9559], ["O", 0.2632, 0.4419, 0.9031], ["Zr", 0.5896, 0.7691, 0.7568], ["O", 0.3187, 0.6664, 0.672], ["Zr", 0.9857, 0.6575, 0.7561], ["O", 0.0169, 0.3605, 0.8407], ["O", 0.2314, 0.023, 0.8886], ["Zr", 0.8486, 0.8496, 0.7023], ["O", 0.4627, 0.3723, 0.9056], ["O", 0.9761, 0.3004, 0.7331], ["O", 0.7057, 0.8677, 0.6734], ["O", 0.0657, 0.1329, 0.782], ["O", 0.0112, 0.0338, 0.7232], ["Ta", 0.2406, 0.0612, 0.8473], ["Zr", 0.7345, 0.8124, 0.8823], ["O", 0.291, 0.1602, 0.7368], ["O", 0.5796, 0.6997, 0.8011], ["O", 0.8271, 0.4962, 0.7254], ["Zr", 0.1098, 0.9597, 0.9284], ["O", 0.4001, 0.0437, 0.7791], ["O", 0.1164, 0.1651, 0.9158], ["O", 0.2038, 0.336, 0.673], ["O", 0.4835, 0.9861, 0.9584], ["O", 0.7802, 0.9062, 0.8407], ["O", 0.0095, 0.4822, 0.9019], ["Zr", 0.4945, 0.1659, 0.7446], ["O", 0.8183, 0.1651, 0.7874], ["Zr", 0.1009, 0.2967, 0.8747], ["Zr", 0.9215, 0.1019, 0.7531], ["O", 0.9859, 0.465, 0.6733], ["O", 0.4836, 0.1891, 0.8515], ["O", 0.5618, 0.9195, 0.7798]]}, "structure_after_r2scan": {"lattice_angstrom": [[9.567, 5.524, 0.0], [-9.567, 5.524, 0.0], [0.0, 0.0, 44.339]], "sites_fractional": [["Ga", 0.001, 0.496, 0.6329], ["Ga", 0.1652, 0.8271, 0.633], ["Ga", 0.0025, 0.9937, 0.632], ["Ga", 0.1679, 0.3305, 0.633], ["Ga", 0.3339, 0.6629, 0.631], ["Ga", 0.3294, 0.1609, 0.6337], ["Ga", 0.5007, 0.4976, 0.6335], ["Ga", 0.6703, 0.833, 0.6321], ["Ga", 0.4953, 0.993, 0.6312], ["Ga", 0.6685, 0.3337, 0.6339], ["Ga", 0.8329, 0.664, 0.633], ["Ga", 0.8338, 0.1646, 0.6327], ["N", 0.1658, 0.6626, 0.6179], ["N", 0.3304, 0.9963, 0.6184], ["N", 0.166, 0.1624, 0.6181], ["N", 0.3358, 0.4971, 0.6181], ["N", 0.5027, 0.8301, 0.6174], ["N", 0.4988, 0.3287, 0.6196], ["N", 0.666, 0.664, 0.6186], ["N", 0.8377, 0.0001, 0.6183], ["N", 0.6645, 0.1645, 0.6191], ["N", 0.834, 0.4985, 0.6186], ["N", 0.9996, 0.8255, 0.6176], ["N", 0.0008, 0.3291, 0.6184], ["Ga", 0.166, 0.6662, 0.5742], ["Ga", 0.3325, 0.9998, 0.5744], ["Ga", 0.1666, 0.1663, 0.5744], ["Ga", 0.3339, 0.4995, 0.5743], ["Ga", 0.5006, 0.8328, 0.5738], ["Ga", 0.4998, 0.3325, 0.575], ["Ga", 0.6664, 0.6662, 0.5744], ["Ga", 0.8344, 0.0005, 0.5743], ["Ga", 0.6665, 0.167, 0.5747], ["Ga", 0.8336, 0.5002, 0.5746], ["Ga", 0.9999, 0.8319, 0.5741], ["Ga", 0.0004, 0.3328, 0.5745], ["N", 0.0, 0.5, 0.5598], ["N", 0.1667, 0.8333, 0.5598], ["N", 0.0, 0.0, 0.5598], ["N", 0.1667, 0.3333, 0.5598], ["N", 0.3333, 0.6667, 0.5598], ["N", 0.3333, 0.1667, 0.5598], ["N", 0.5, 0.5, 0.5598], ["N", 0.6667, 0.8333, 0.5598], ["N", 0.5, 0.0, 0.5598], ["N", 0.6667, 0.3333, 0.5598], ["N", 0.8333, 0.6667, 0.5598], ["N", 0.8333, 0.1667, 0.5598], ["Ga", 0.0, 0.5, 0.5156], ["Ga", 0.1667, 0.8333, 0.5156], ["Ga", 0.0, 0.0, 0.5156], ["Ga", 0.1667, 0.3333, 0.5156], ["Ga", 0.3333, 0.6667, 0.5156], ["Ga", 0.3333, 0.1667, 0.5156], ["Ga", 0.5, 0.5, 0.5156], ["Ga", 0.6667, 0.8333, 0.5156], ["Ga", 0.5, 0.0, 0.5156], ["Ga", 0.6667, 0.3333, 0.5156], ["Ga", 0.8333, 0.6667, 0.5156], ["Ga", 0.8333, 0.1667, 0.5156], ["N", 0.1667, 0.6667, 0.5012], ["N", 0.3333, 1.0, 0.5012], ["N", 0.1667, 0.1667, 0.5012], ["N", 0.3333, 0.5, 0.5012], ["N", 0.5, 0.8333, 0.5012], ["N", 0.5, 0.3333, 0.5012], ["N", 0.6667, 0.6667, 0.5012], ["N", 0.8333, 1.0, 0.5012], ["N", 0.6667, 0.1667, 0.5012], ["N", 0.8333, 0.5, 0.5012], ["N", 0.0, 0.8333, 0.5012], ["N", 1.0, 0.3333, 0.5012], ["Ga", 0.1667, 0.6667, 0.4571], ["Ga", 0.3333, 1.0, 0.4571], ["Ga", 0.1667, 0.1667, 0.4571], ["Ga", 0.3333, 0.5, 0.4571], ["Ga", 0.5, 0.8333, 0.4571], ["Ga", 0.5, 0.3333, 0.4571], ["Ga", 0.6667, 0.6667, 0.4571], ["Ga", 0.8333, 1.0, 0.4571], ["Ga", 0.6667, 0.1667, 0.4571], ["Ga", 0.8333, 0.5, 0.4571], ["Ga", 0.0, 0.8333, 0.4571], ["Ga", 1.0, 0.3333, 0.4571], ["N", 0.0, 0.5, 0.4426], ["N", 0.1667, 0.8333, 0.4426], ["N", 0.0, 0.0, 0.4426], ["N", 0.1667, 0.3333, 0.4426], ["N", 0.3333, 0.6667, 0.4426], ["N", 0.3333, 0.1667, 0.4426], ["N", 0.5, 0.5, 0.4426], ["N", 0.6667, 0.8333, 0.4426], ["N", 0.5, 0.0, 0.4426], ["N", 0.6667, 0.3333, 0.4426], ["N", 0.8333, 0.6667, 0.4426], ["N", 0.8333, 0.1667, 0.4426], ["Ga", 0.0, 0.5, 0.3985], ["Ga", 0.1667, 0.8333, 0.3985], ["Ga", 0.0, 0.0, 0.3985], ["Ga", 0.1667, 0.3333, 0.3985], ["Ga", 0.3333, 0.6667, 0.3985], ["Ga", 0.3333, 0.1667, 0.3985], ["Ga", 0.5, 0.5, 0.3985], ["Ga", 0.6667, 0.8333, 0.3985], ["Ga", 0.5, 0.0, 0.3985], ["Ga", 0.6667, 0.3333, 0.3985], ["Ga", 0.8333, 0.6667, 0.3985], ["Ga", 0.8333, 0.1667, 0.3985], ["N", 0.1667, 0.6667, 0.3841], ["N", 0.3333, 1.0, 0.3841], ["N", 0.1667, 0.1667, 0.3841], ["N", 0.3333, 0.5, 0.3841], ["N", 0.5, 0.8333, 0.3841], ["N", 0.5, 0.3333, 0.3841], ["N", 0.6667, 0.6667, 0.3841], ["N", 0.8333, 1.0, 0.3841], ["N", 0.6667, 0.1667, 0.3841], ["N", 0.8333, 0.5, 0.3841], ["N", 0.0, 0.8333, 0.3841], ["N", 1.0, 0.3333, 0.3841], ["H", 0.3333, 1.0, 0.3611], ["H", 0.1667, 0.1667, 0.3611], ["H", 0.3333, 0.5, 0.3611], ["H", 0.5, 0.8333, 0.3611], ["H", 0.6667, 0.6667, 0.3611], ["H", 0.6667, 0.1667, 0.3611], ["H", 0.8333, 0.5, 0.3611], ["H", 0.0, 0.8333, 0.3611], ["H", 1.0, 0.3333, 0.3611], ["Ga", 0.9999, 0.5026, 1.0], ["Ga", 0.1654, 0.8391, 0.998], ["Ga", 0.9999, 0.0041, 0.001], ["Ga", 0.1677, 0.34, 0.0016], ["Ga", 0.338, 0.6723, 0.0015], ["Ga", 0.3299, 0.1636, 0.9996], ["Ga", 0.5007, 0.5017, 0.0019], ["Ga", 0.6673, 0.842, 0.9988], ["Ga", 0.4973, 0.0018, 0.9996], ["Ga", 0.6686, 0.3362, 0.9988], ["Ga", 0.8318, 0.6707, 0.0005], ["Ga", 0.8324, 0.1739, 0.0006], ["N", 0.1671, 0.6712, 0.0132], ["N", 0.3319, 0.001, 0.0146], ["N", 0.1673, 0.1717, 0.0147], ["N", 0.3362, 0.5046, 0.0156], ["N", 0.502, 0.8388, 0.0151], ["N", 0.5002, 0.3318, 0.014], ["N", 0.6655, 0.6731, 0.0141], ["N", 0.8335, 0.0069, 0.0144], ["N", 0.6643, 0.1697, 0.0139], ["N", 0.8338, 0.5034, 0.0141], ["N", 0.9976, 0.8357, 0.0145], ["N", 0.0002, 0.3372, 0.0151], ["Ga", 0.1665, 0.6678, 0.0578], ["Ga", 0.3331, 0.9999, 0.0583], ["Ga", 0.167, 0.1673, 0.0586], ["Ga", 0.3339, 0.5008, 0.0592], ["Ga", 0.5009, 0.8344, 0.0586], ["Ga", 0.5001, 0.3322, 0.0582], ["Ga", 0.6667, 0.6683, 0.0583], ["Ga", 0.8331, 0.0007, 0.0584], ["Ga", 0.6658, 0.1669, 0.0582], ["Ga", 0.8333, 0.5003, 0.0583], ["Ga", 0.0, 0.8335, 0.0583], ["Ga", 0.9999, 0.3337, 0.0588], ["N", 0.0, 0.5, 0.073], ["N", 0.1667, 0.8333, 0.073], ["N", 0.0, 0.0, 0.073], ["N", 0.1667, 0.3333, 0.073], ["N", 0.3333, 0.6667, 0.073], ["N", 0.3333, 0.1667, 0.073], ["N", 0.5, 0.5, 0.073], ["N", 0.6667, 0.8333, 0.073], ["N", 0.5, 0.0, 0.073], ["N", 0.6667, 0.3333, 0.073], ["N", 0.8333, 0.6667, 0.073], ["N", 0.8333, 0.1667, 0.073], ["Ga", 0.0, 0.5, 0.1171], ["Ga", 0.1667, 0.8333, 0.1171], ["Ga", 0.0, 0.0, 0.1171], ["Ga", 0.1667, 0.3333, 0.1171], ["Ga", 0.3333, 0.6667, 0.1171], ["Ga", 0.3333, 0.1667, 0.1171], ["Ga", 0.5, 0.5, 0.1171], ["Ga", 0.6667, 0.8333, 0.1171], ["Ga", 0.5, 0.0, 0.1171], ["Ga", 0.6667, 0.3333, 0.1171], ["Ga", 0.8333, 0.6667, 0.1171], ["Ga", 0.8333, 0.1667, 0.1171], ["N", 0.1667, 0.6667, 0.1316], ["N", 0.3333, 1.0, 0.1316], ["N", 0.1667, 0.1667, 0.1316], ["N", 0.3333, 0.5, 0.1316], ["N", 0.5, 0.8333, 0.1316], ["N", 0.5, 0.3333, 0.1316], ["N", 0.6667, 0.6667, 0.1316], ["N", 0.8333, 1.0, 0.1316], ["N", 0.6667, 0.1667, 0.1316], ["N", 0.8333, 0.5, 0.1316], ["N", 0.0, 0.8333, 0.1316], ["N", 1.0, 0.3333, 0.1316], ["Ga", 0.1667, 0.6667, 0.1757], ["Ga", 0.3333, 1.0, 0.1757], ["Ga", 0.1667, 0.1667, 0.1757], ["Ga", 0.3333, 0.5, 0.1757], ["Ga", 0.5, 0.8333, 0.1757], ["Ga", 0.5, 0.3333, 0.1757], ["Ga", 0.6667, 0.6667, 0.1757], ["Ga", 0.8333, 1.0, 0.1757], ["Ga", 0.6667, 0.1667, 0.1757], ["Ga", 0.8333, 0.5, 0.1757], ["Ga", 0.0, 0.8333, 0.1757], ["Ga", 1.0, 0.3333, 0.1757], ["N", 0.0, 0.5, 0.1902], ["N", 0.1667, 0.8333, 0.1902], ["N", 0.0, 0.0, 0.1902], ["N", 0.1667, 0.3333, 0.1902], ["N", 0.3333, 0.6667, 0.1902], ["N", 0.3333, 0.1667, 0.1902], ["N", 0.5, 0.5, 0.1902], ["N", 0.6667, 0.8333, 0.1902], ["N", 0.5, 0.0, 0.1902], ["N", 0.6667, 0.3333, 0.1902], ["N", 0.8333, 0.6667, 0.1902], ["N", 0.8333, 0.1667, 0.1902], ["Ga", 0.0, 0.5, 0.2343], ["Ga", 0.1667, 0.8333, 0.2343], ["Ga", 0.0, 0.0, 0.2343], ["Ga", 0.1667, 0.3333, 0.2343], ["Ga", 0.3333, 0.6667, 0.2343], ["Ga", 0.3333, 0.1667, 0.2343], ["Ga", 0.5, 0.5, 0.2343], ["Ga", 0.6667, 0.8333, 0.2343], ["Ga", 0.5, 0.0, 0.2343], ["Ga", 0.6667, 0.3333, 0.2343], ["Ga", 0.8333, 0.6667, 0.2343], ["Ga", 0.8333, 0.1667, 0.2343], ["N", 0.1667, 0.6667, 0.2487], ["N", 0.3333, 1.0, 0.2487], ["N", 0.1667, 0.1667, 0.2487], ["N", 0.3333, 0.5, 0.2487], ["N", 0.5, 0.8333, 0.2487], ["N", 0.5, 0.3333, 0.2487], ["N", 0.6667, 0.6667, 0.2487], ["N", 0.8333, 1.0, 0.2487], ["N", 0.6667, 0.1667, 0.2487], ["N", 0.8333, 0.5, 0.2487], ["N", 0.0, 0.8333, 0.2487], ["N", 1.0, 0.3333, 0.2487], ["H", 0.3333, 1.0, 0.2717], ["H", 0.1667, 0.1667, 0.2717], ["H", 0.3333, 0.5, 0.2717], ["H", 0.5, 0.8333, 0.2717], ["H", 0.6667, 0.6667, 0.2717], ["H", 0.6667, 0.1667, 0.2717], ["H", 0.8333, 0.5, 0.2717], ["H", 0.0, 0.8333, 0.2717], ["H", 1.0, 0.3333, 0.2717], ["Zr", 0.3523, 0.8522, 0.7938], ["O", 0.3072, 0.1484, 0.676], ["O", 0.945, 0.2358, 0.9078], ["O", 0.5273, 0.3573, 0.7235], ["O", 0.151, 0.8645, 0.9583], ["Ta", 0.6796, 0.5066, 0.703], ["Zr", 0.5939, 0.1072, 0.8679], ["O", 0.9132, 0.9285, 0.9057], ["O", 0.3179, 0.4497, 0.848], ["O", 0.209, 0.4089, 0.7917], ["O", 0.353, 0.6796, 0.9598], ["O", 0.8629, 0.6719, 0.7851], ["Zr", 0.3266, 0.7776, 0.864], ["O", 0.7927, 0.4825, 0.9069], ["O", 0.3287, 0.6811, 0.825], ["O", 0.3015, 0.9135, 0.8345], ["Zr", 0.2671, 0.2587, 0.7748], ["O", 0.3709, 0.6438, 0.7684], ["O", 0.7918, 0.6469, 0.9594], ["O", 0.7467, 0.9368, 0.7295], ["O", 0.5386, 0.9288, 0.8369], ["O", 0.8039, 0.9156, 0.7839], ["O", 0.6941, 0.3669, 0.6758], ["O", 0.2952, 0.7075, 0.9076], ["O", 0.6017, 0.2899, 0.7778], ["Zr", 0.1687, 0.9828, 0.7056], ["O", 0.6566, 0.1548, 0.7225], ["O", 0.4551, 0.9471, 0.8921], ["O", 0.1948, 0.3807, 0.9604], ["O", 0.4771, 0.8125, 0.7213], ["O", 0.6547, 0.6309, 0.9055], ["Ta", 0.8527, 0.3419, 0.9261], ["Zr", 0.878, 0.8089, 0.8149], ["Zr", 0.3352, 0.3267, 0.6995], ["O", 0.1628, 0.6306, 0.7255], ["Zr", 0.5521, 0.3379, 0.8166], ["O", 0.6823, 0.6647, 0.7267], ["Zr", 0.491, 0.8593, 0.9314], ["O", 0.4529, 0.4312, 0.7919], ["O", 0.017, 0.7606, 0.9088], ["Ta", 0.9508, 0.6296, 0.8809], ["O", 0.4758, 0.9522, 0.6721], ["Ta", 0.3874, 0.5563, 0.8082], ["O", 0.6878, 0.9477, 0.9035], ["O", 0.987, 0.4622, 0.7805], ["Ta", 0.6647, 0.5047, 0.9356], ["O", 0.5019, 0.4707, 0.9605], ["O", 0.2985, 0.1522, 0.9582], ["Ta", 0.4691, 0.5131, 0.878], ["Ta", 0.3023, 0.7781, 0.7003], ["Ta", 0.7031, 0.9867, 0.8128], ["O", 0.9896, 0.0124, 0.9598], ["Zr", 0.8554, 0.0445, 0.9335], ["O", 0.3302, 0.9532, 0.7205], ["Zr", 0.3072, 0.3105, 0.9361], ["O", 0.1107, 0.6751, 0.8594], ["O", 0.8545, 0.71, 0.8573], ["O", 0.0016, 0.7961, 0.7246], ["O", 0.1822, 0.8269, 0.6751], ["O", 0.6727, 0.8817, 0.9578], ["Ta", 0.8885, 0.3345, 0.8139], ["O", 0.0742, 0.9278, 0.8232], ["Zr", 0.8537, 0.3367, 0.7015], ["O", 0.1638, 0.7498, 0.7771], ["Zr", 0.1579, 0.4763, 0.7528], ["O", 0.7618, 0.1502, 0.8398], ["Zr", 0.186, 0.5395, 0.9332], ["O", 0.7713, 0.3947, 0.8293], ["O", 0.5106, 0.4798, 0.6758], ["O", 0.6973, 0.2177, 0.9037], ["O", 0.8038, 0.1602, 0.6745], ["O", 0.509, 0.7022, 0.8752], ["Zr", 0.6377, 0.9886, 0.6974], ["O", 0.2679, 0.387, 0.7365], ["O", 0.003, 0.4848, 0.9581], ["O", 0.8318, 0.1965, 0.9585], ["O", 0.1475, 0.1638, 0.8526], ["O", 0.5731, 0.4968, 0.8475], ["O", 0.8036, 0.6623, 0.6749], ["O", 0.0093, 0.9494, 0.6718], ["O", 0.3325, 0.1869, 0.8106], ["O", 0.6963, 0.3599, 0.9562], ["O", 0.2758, 0.4489, 0.9036], ["Zr", 0.5888, 0.7662, 0.7566], ["O", 0.3199, 0.6653, 0.6718], ["Zr", 0.9844, 0.6539, 0.7555], ["O", 0.0208, 0.358, 0.8421], ["O", 0.2254, 0.0063, 0.8857], ["Zr", 0.8475, 0.8464, 0.7023], ["O", 0.4762, 0.3793, 0.9067], ["O", 0.9781, 0.3001, 0.733], ["O", 0.7043, 0.8648, 0.6734], ["O", 0.0684, 0.1392, 0.781], ["O", 0.0088, 0.0287, 0.7235], ["Ta", 0.2398, 0.0527, 0.8447], ["Zr", 0.7398, 0.8159, 0.8823], ["O", 0.2884, 0.1581, 0.7363], ["O", 0.5813, 0.6976, 0.8008], ["O", 0.826, 0.4928, 0.7253], ["Zr", 0.1135, 0.9667, 0.9267], ["O", 0.4016, 0.0301, 0.777], ["O", 0.1476, 0.1756, 0.9119], ["O", 0.2, 0.3323, 0.6731], ["O", 0.4842, 0.9873, 0.9584], ["O", 0.782, 0.9051, 0.8405], ["O", 0.0133, 0.4862, 0.9021], ["Zr", 0.4931, 0.1604, 0.7438], ["O", 0.822, 0.1644, 0.7879], ["Zr", 0.1148, 0.2932, 0.8747], ["Zr", 0.921, 0.1012, 0.7529], ["O", 0.985, 0.4637, 0.6733], ["O", 0.4829, 0.1872, 0.8512], ["O", 0.5695, 0.9192, 0.7794]]}, "definitions": "The barrier for holes is the channel's valence edge less the insulator's, and that for electrons is the insulator's conduction edge less the channel's. By our own rule, the glass's valence edge passes over one filled level for every 20 anions, which in oxides usually puts it 0.2 to 0.7 eV under the highest, and with nitrogen can put it further. Its conduction edge passes over up to as many empty levels that are spread over fewer than ten atoms.", "run_times": ["r²SCAN and HSE06 on the channel's crystal (4 atoms): 11 s on 16 vCPUs (Intel Xeon).", "melt, quench and vibrations of the glass with PET-MAD, 6 runs (104 atoms): 2,234 to 3,612 s each on 4 vCPUs (AMD EPYC).", "r²SCAN relaxation of the glass in the DFT code, 6 runs (104 atoms): 154 to 640 s each on 16 vCPUs (AMD EPYC, Intel Xeon).", "levels of the glass in the DFT code, once with HSE06 and twice with dielectric-dependent PBE0, 6 runs (104 atoms): 223 to 588 s each on 16 vCPUs (AMD EPYC, Intel Xeon).", "melt and quench of the insulator on the channel with PET-MAD, 10 runs (281 atoms): 701 to 3,771 s each on 16 vCPUs (AMD EPYC, Intel Xeon).", "r²SCAN relaxation of the stack in the DFT code, 10 runs (371 atoms): 381 to 808 s each on 16 vCPUs (Intel Xeon)."]}